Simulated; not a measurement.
{"material": "amorphous Sn₆₀Ga₂₁Al₁₉ oxide", "nominal_atomic_percent": {"Al": 6.79, "Ga": 7.5, "O": 64.29, "Sn": 21.43}, "how_its_cells_were_made": "The learned potential PET-MAD-S 1.6 cooled 6 melts of about 98 atoms (starting temperature 3100 to 3700 K) at 69 to 82 K/ps, with its pressure corrected to DFT's, to 45% of their starting temperature, and then to 300 K in a few ps. VASP, in r²SCAN+rVV10 without spin, then relaxed each glass's atoms and volume at 0 K. Springs kept the hot anions from pairing. So fast a quench leaves more disorder than a real glass has, and the composition may really crystallise or unmix.", "cell": "Number 6 of 6. One cell's values scatter about the glass's.", "atoms_in_the_cell": {"Al": 7, "Ga": 7, "O": 63, "Sn": 21}, "structure": {"method": "A learned potential's quench, last relaxed in r²SCAN+rVV10 by our DFT code.", "cubic_cell_side_angstrom": 10.666, "positions_angstrom": {"Al": [[2.8, 2.88, 6.29], [10.17, 5.36, 9.17], [3.77, 0.46, 0.49], [4.43, 9.41, 3.36], [7.33, 9.55, 3.1], [9.67, 8.26, 8.53], [1.76, 4.03, 8.58]], "Ga": [[2.03, 2.62, 2.8], [2.19, 8.0, 8.49], [9.65, 8.53, 4.3], [6.45, 7.44, 5.06], [2.87, 5.42, 0.79], [10.27, 2.85, 6.41], [7.62, 10.18, 6.47]], "O": [[3.28, 4.15, 7.39], [2.32, 2.35, 4.68], [2.88, 4.46, 9.9], [6.07, 4.88, 2.54], [7.71, 6.08, 4.7], [4.43, 6.41, 8.4], [3.1, 1.45, 9.67], [4.27, 9.42, 1.52], [9.99, 4.57, 5.89], [0.28, 3.84, 9.79], [10.49, 1.19, 5.64], [3.53, 10.59, 4.45], [5.03, 5.89, 4.96], [8.78, 9.02, 9.96], [2.26, 10.13, 0.45], [5.91, 8.13, 3.25], [3.09, 4.16, 2.23], [2.19, 7.43, 6.65], [4.12, 6.73, 1.22], [4.87, 8.32, 5.83], [7.4, 6.66, 0.81], [5.89, 8.28, 9.88], [7.01, 9.47, 1.26], [6.52, 2.04, 1.63], [6.41, 9.84, 7.89], [1.91, 0.2, 6.88], [9.65, 5.84, 1.81], [0.45, 3.57, 2.84], [0.63, 8.99, 8.43], [1.96, 5.52, 4.8], [5.27, 3.97, 0.19], [9.78, 1.63, 1.11], [7.81, 8.96, 5.0], [4.12, 1.66, 6.63], [8.61, 0.15, 3.26], [2.29, 7.32, 10.16], [6.96, 1.05, 5.83], [3.62, 1.67, 1.8], [5.37, 0.55, 10.24], [3.7, 9.16, 8.34], [8.68, 8.3, 2.76], [1.3, 2.84, 7.29], [9.5, 1.97, 7.84], [5.85, 3.06, 8.46], [0.19, 0.77, 9.68], [8.24, 3.65, 3.29], [8.71, 4.75, 8.49], [9.63, 7.07, 7.12], [5.84, 10.55, 3.53], [7.06, 3.96, 6.27], [5.18, 2.88, 4.11], [9.96, 6.93, 9.85], [0.28, 8.84, 1.38], [7.9, 1.14, 9.8], [6.93, 7.1, 7.01], [8.15, 3.56, 0.2], [9.11, 9.74, 7.45], [3.08, 8.18, 3.46], [0.94, 5.54, 8.1], [10.43, 6.83, 4.45], [1.59, 6.38, 1.77], [1.2, 0.86, 2.74], [0.48, 9.34, 4.84]], "Sn": [[3.52, 0.44, 8.1], [9.25, 7.74, 0.91], [4.87, 3.24, 2.07], [5.4, 8.04, 7.9], [5.75, 7.81, 1.18], [1.5, 0.36, 4.74], [8.34, 1.85, 2.5], [0.46, 0.12, 0.96], [0.05, 0.23, 7.66], [4.63, 4.54, 8.83], [6.44, 4.47, 4.52], [2.46, 8.21, 1.28], [0.59, 6.22, 6.23], [0.51, 5.47, 3.17], [7.0, 9.98, 9.93], [7.9, 4.92, 1.67], [9.57, 2.38, 9.82], [6.41, 2.4, 10.21], [5.2, 1.07, 4.99], [8.21, 5.52, 6.74], [3.4, 7.0, 5.07]]}}, "density": {"method": "The volume that VASP's r²SCAN+rVV10 gave after the learned potential's quench.", "known_error": "It was 4% from the measured density (root mean square) in 45 oxide glasses and dense films.", "g_per_cm3": 5.72}, "thermal_conductivity": {"method": "Calculated by the harmonic theory of Allen and Feldman, in r²SCAN+rVV10 without spin, by our plane-wave PAW DFT code. That relaxed the cell's atoms again at its volume, to 0.003 eV/Å, and found its force constants by perturbation theory, at 500 eV and Γ. They were interpolated to 4×4×4 wavevectors, with the long-ranged forces of the Born charges. A mode's diffusivity sums its couplings to the others by the heat flux, and we gave that sum's delta function a Gaussian's standard deviation of 1.2 meV, which is four spacings of the lower half of the modes. The modes have Bose–Einstein statistics, and the structure is frozen at every temperature. Anharmonicity, the long free paths of sound waves, any electrons' heat and a film's interfaces are left out.", "known_error": "It usually reads low, and it failed its check on films. For about 55 bulk oxide glasses at room temperature, it gave a median 0.8 of the measured value, and 0.65 to 1.1 for eight in ten. About a quarter of those were measured as diffusivities, which we multiplied by our own heat capacities. For 19 oxide and nitride films the median was 0.8 too, but that range was 0.5 to 1.6, and it predicted the changes between one laboratory's films no better than assuming none. In–Zn and In–Ga–Zn oxides read 0.45 to 0.75, and no oxide of Hf or Zr could be checked. Other temperatures are nearly unchecked, and the cold values can be much lower still, as Si₃N₄'s was at 100 K.", "at_300_k_w_per_m_k": 0.735, "along_x_y_and_z_at_300_k_w_per_m_k": [0.753, 0.736, 0.716], "by_temperature_w_per_m_k": {"100 K": 0.38, "150 K": 0.515, "200 K": 0.613, "250 K": 0.684, "300 K": 0.735, "400 K": 0.8, "500 K": 0.836, "600 K": 0.858}}, "dielectric_response": {"method": "Perturbation theory in r²SCAN+rVV10 by our DFT code, on a shifted 2×2×2 mesh, with the ions' part from the harmonic modes at Γ. One soft mode can dominate that part in a cell.", "known_error": "These weren't themselves checked against measurements. In 356 oxide cells both constants were a median 2% above those of a method in VASP, whose static constant erred by about 25% against measured oxides. That one was 1.6 to 1.8 times too high for five of nine films with much La or Zr, and only 0.4 to 0.6 of the four highest measured constants, those of Nb₂O₅, SrTa₂O₆, LaLuO₃ and a bismuth borate.", "electronic_dielectric_constant": 3.86, "static_dielectric_constant": 11.6, "mean_born_charges_e": {"Al": 2.88, "Ga": 3.07, "O": -1.99, "Sn": 3.97}}, "run_times": ["r²SCAN+rVV10 relaxation, perturbation theory with a field and Allen–Feldman sums in our DFT code (98 atoms): 580 s on 16 vCPUs (AMD EPYC)."]}